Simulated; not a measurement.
{"property": "core-level binding energies and their shifts (XPS)", "surface": "bare NiSi(010), in the setting Pnma, whose b is the shortest axis", "species": "NO (nitric oxide), adsorbed whole. Its O is bonded to 1 Si of the surface; its N is bonded to 1 Ni and 1 Si of the surface.", "structure_from": "r²SCAN+rVV10 in our DFT code relaxed it, after a search with a learned potential. It's the lowest structure found in which the adsorbate stays whole, but the search also met a lower product of a reaction. In that functional it lies at -2.67 eV from the clean slab and the free adsorbate.", "series": ["Core levels after adsorption of light diatomic gases on bare NiSi(010), in the setting Pnma, whose b is the shortest axis, changing the molecule", "Core levels after adsorption of NO on bare silicides and aluminides, changing the compound"], "slab": "The slab was cut from the bulk crystal, with 5 atomic layers. The lowest 2 are held at the bulk's places. Here its cell has 40 Ni, 40 Si, N and O in all, on 1.13 nm², which makes 0.89 of the added species per nm². This five-layer slab takes a (1×2) distortion of up to 0.5 Å, which is calculated and not a measured one, and an adsorbate can change it. The clean face is metastable, as a rearranged form of a slab of 80 atoms lies about 0.1 eV lower in r²SCAN+rVV10.", "definition": "A binding energy is the energy that takes one electron out of that atom's core shell, with the other electrons relaxed and the nuclei held, as in the main line of an X-ray photoelectron spectrum (XPS). It counts from the Fermi level. For a shift from a gas, the clean face's work function is added. A shift is this line less the other, so that a positive one is a higher binding energy. Its initial-state part is the change in the depth of the shell's Kohn–Sham level without a hole, and its final-state part is the rest, which is negative where the hole is better screened. Satellites, multiplets and vibrations are left out.", "method": "Plane-wave PAW DFT in VASP 6.6.1, in r²SCAN, RPBE and PBEsol, all on that one structure, with a cutoff of 450 eV, real-space projectors, Gaussian smearing of 0.15 eV, a shifted 3×3 mesh, and the Coulomb kernel cut off across the vacuum. The PAW files are Ni, Si_GW, N_GW and O. Each energy is the difference of two self-consistent total energies, with and without the hole (ΔSCF). The hole is spherical and has no spin, and the rest of the core is frozen. The runs have no spin. The electron goes to the Fermi level. Our own classical correction, for a charge and its mirror image with the calculated dipole, takes out the repulsion of the hole's periodic images. Charges are Bader's, from critic2, and count the hole's own. They're only a rough guide to a shift, since a hole makes its atom's basin swell, and the border between two atoms of one element moves easily. So a species' gain of Bader electrons overstates what the hole draws from the slab, most of all where its atom is bonded to the surface. A bond here is a distance within about 0.4 Å of the sum of two covalent radii.", "scale": "The calculation gives only differences, so each functional is made to match one measured line of each element, which no shift depends on: O 1s at 539.9 eV in H2O gas (as given by Ozaki et al., 2016); N 1s at 405.52 eV in NH3 gas (as given by Jana and Herbert, 2023); Ni 2p3/2 at 852.8 eV from the Fermi level in NiAl (as given by Hsu et al., 1988); Si 2p3/2 at 107.1 eV in SiH4 gas (our estimate from the 107.3 eV that Ozaki et al., 2016 give for Si 2p, which we take for the doublet's centre).", "known_errors": "Our lab check was on faces of metals, clean and with atoms or small molecules. r²SCAN missed 19 measured shifts of the substrate's own top atoms by 0.07 eV on average, or 20% of their mean size (RPBE by 0.06 eV and PBEsol by 0.06 eV), and by 0.1 at most, and had the right sign in 15 of the 15 of 0.2 eV or more. It missed 34 binding energies by 0.20 eV on average, or 0.05% (RPBE by 0.26 eV and PBEsol by 0.27 eV), and by 0.7 at most. In a change of those from one species or surface to another it missed by 0.29 eV, or 23% of the changes' mean size. That met our own marks. It had no case like this one, with such a species on this sort of substrate, so these values' errors may be larger. The scale of Ni is set in a metallic crystal, and carries over to other materials less well. On such scales r²SCAN's binding energies of gases were off from measurements by -0.1 to +0.1 eV for Sn, -1.2 to -0.3 eV for Ti, -1.1 to -0.3 eV for Cr, +0.3 to +0.4 eV for Fe and +0.2 to +0.9 eV for Co (at most 0.3%), and no other element was tested. A distance between such a line and another element's has that error too, and shifts between like compounds should be surer. On the molecules by which we chose the PAW files, r²SCAN's shifts differed on average from those of all-electron PySCF, whose whole core relaxes, by 0.03 eV for O (2%; 8 molecules; 0.05 eV in the final-state part alone), 0.04 eV for N (1%; 8 molecules; 0.02 eV in the final-state part alone), 0.08 eV for Ni (8%; 3 molecules; 0.23 eV in the final-state part alone) and 0.18 eV for Si (7%; 6 molecules; 0.11 eV in the final-state part alone). In tests on Al, Cu or Ru, a line moved by 0.02 eV on average and 0.07 at most with the holes twice as far apart, at the same coverage (6 holes, in PBEsol); by 0.01 eV on average and 0.02 at most with a finer k-mesh (6 holes, in PBEsol); by 0.04 eV on average and 0.14 at most with a cutoff of 600 eV and exact projectors (6 holes, in r²SCAN). At the top of a tall species the holes' distance moved one by 0.11 eV. No thicker slab of a metal was tested. No shift of a surface species from a free molecule was checked against measurements, and such a one also has the error of the face's vacuum level. The lines are for this coverage, and include the field of the species in the other cells. In three PBEsol tests outside metals, a quarter of the coverage moved a line by 0.14 to 0.37 eV, or 14 to 27% of the species' change to the vacuum level. A line also depends on its structure: bonds 0.02 Å shorter moved one molecule's Hf 4f by 0.22 eV.", "substrate": {"about": "Its own lines are of a hole in a supercell of 96 atoms of the bulk crystal, at the slab's calculated lattice. The scales' crystals have lattices of their own, so even a pure metal's line can differ a little from the one that sets its scale.", "binding_energy_eV": {"Ni 2p3/2": {"r²SCAN": 853.74, "RPBE": 853.68, "PBEsol": 853.66}, "Si 2p3/2": {"r²SCAN": 99.57, "RPBE": 99.68, "PBEsol": 99.77}}, "clean_face's_work_function_eV": {"r²SCAN": 4.72, "RPBE": 4.54, "PBEsol": 4.73}, "work_function_with_the_species_in_r²SCAN_eV": 4.98}, "lines": [{"line": "O 1s", "atom": "O1", "which_is": "O in NO, bonded to N, and to Si of the surface", "atoms_like_it_with_itself": 1, "bond_lengths_ang": {"N": [1.46], "surface Si": [1.69]}, "height_over_the_clean_face's_outermost_heavy_atom_ang": 1.3, "binding_energy_eV": {"r²SCAN": 531.06, "RPBE": 531.08, "PBEsol": 531.26}, "shifts": [{"from": "free H2O's O bonded to 2 H", "eV": {"r²SCAN": -4.12, "RPBE": -4.28, "PBEsol": -3.91}, "initial-state_part_in_r²SCAN_eV": 1.31, "final-state_part_in_r²SCAN_eV": -5.43}], "in_r²SCAN": {"bader_charge_without_and_with_the_hole_e": [-0.99, -0.64], "species'_gain_of_bader_electrons_with_the_hole": 0.63, "correction_for_the_hole's_images_already_included_eV": 0.0}}, {"line": "N 1s", "atom": "N2", "which_is": "N in NO, bonded to O, and to Si and Ni of the surface", "atoms_like_it_with_itself": 1, "bond_lengths_ang": {"O": [1.46], "surface Si": [1.77], "surface Ni": [1.91]}, "height_over_the_clean_face's_outermost_heavy_atom_ang": 0.6, "binding_energy_eV": {"r²SCAN": 397.88, "RPBE": 397.95, "PBEsol": 398.19}, "shifts": [{"from": "free NH3's N bonded to 3 H", "eV": {"r²SCAN": -2.92, "RPBE": -3.03, "PBEsol": -2.6}, "initial-state_part_in_r²SCAN_eV": 2.67, "final-state_part_in_r²SCAN_eV": -5.59}], "in_r²SCAN": {"bader_charge_without_and_with_the_hole_e": [-0.93, -0.88], "species'_gain_of_bader_electrons_with_the_hole": 0.77, "correction_for_the_hole's_images_already_included_eV": 0.0}}, {"line": "Ni 2p3/2", "atom": "Ni3", "which_is": "surface Ni bonded to 3 Si, and to N of the species", "atoms_like_it_with_itself": 1, "bond_lengths_ang": {"Si": [2.24, 2.26, 2.29], "species N": [1.91]}, "height_over_the_clean_face's_outermost_heavy_atom_ang": 0.0, "binding_energy_eV": {"r²SCAN": 852.69, "RPBE": 852.68, "PBEsol": 852.69}, "shifts": [{"from": "the substrate's own line", "eV": {"r²SCAN": -1.05, "RPBE": -1.0, "PBEsol": -0.98}, "initial-state_part_in_r²SCAN_eV": -0.83, "final-state_part_in_r²SCAN_eV": -0.22}], "in_r²SCAN": {"bader_charge_without_and_with_the_hole_e": [-0.19, 0.12], "correction_for_the_hole's_images_already_included_eV": 0.0}}, {"line": "Si 2p3/2", "atom": "Si4", "which_is": "surface Si bonded to 4 Ni and Si, and to N of the species", "atoms_like_it_with_itself": 1, "bond_lengths_ang": {"Ni": [2.26, 2.27, 2.35, 2.37], "Si": [2.61], "species N": [1.77]}, "height_over_the_clean_face's_outermost_heavy_atom_ang": 0.0, "binding_energy_eV": {"r²SCAN": 99.56, "RPBE": 99.63, "PBEsol": 99.74}, "shifts": [{"from": "the substrate's own line", "eV": {"r²SCAN": -0.01, "RPBE": -0.05, "PBEsol": -0.03}, "initial-state_part_in_r²SCAN_eV": -0.16, "final-state_part_in_r²SCAN_eV": 0.15}], "in_r²SCAN": {"bader_charge_without_and_with_the_hole_e": [1.12, 0.41], "correction_for_the_hole's_images_already_included_eV": 0.0}}, {"line": "Si 2p3/2", "atom": "Si5", "which_is": "surface Si bonded to 2 Ni and 2 Si, and to O of the species", "atoms_like_it_with_itself": 1, "bond_lengths_ang": {"Ni": [2.25, 2.36], "Si": [2.41, 2.58], "species O": [1.69]}, "height_over_the_clean_face's_outermost_heavy_atom_ang": 0.4, "binding_energy_eV": {"r²SCAN": 99.83, "RPBE": 99.88, "PBEsol": 99.98}, "shifts": [{"from": "the substrate's own line", "eV": {"r²SCAN": 0.26, "RPBE": 0.21, "PBEsol": 0.22}, "initial-state_part_in_r²SCAN_eV": 0.22, "final-state_part_in_r²SCAN_eV": 0.04}], "in_r²SCAN": {"bader_charge_without_and_with_the_hole_e": [1.08, 0.31], "correction_for_the_hole's_images_already_included_eV": 0.0}}], "agreement_of_the_functionals": {"shifts_whose_sign_they_agree_on": 4, "shifts_whose_sign_they_disagree_on": 0, "other_shifts_within_0.1_eV_of_zero_in_one_or_more": 1, "their_mean_span": "0.19 eV, or 12% of the shifts' mean size"}, "clean_face's_top_atoms'_binding_energies_in_r²SCAN_eV": ["Si bonded to 4 Ni and Si, 0.0 Å deep: 98.99", "Ni bonded to 4 Si, 0.0 Å deep: 852.90", "Si bonded to 5 Ni, 0.0 Å deep: 99.49", "Ni bonded to 5 Si, 0.1 Å deep: 852.82", "Ni bonded to 6 Si, 1.4 Å deep: 853.49", "Si bonded to 6 Ni and Si, 1.7 Å deep: 99.35", "Ni bonded to 6 Si, 2.0 Å deep: 853.55"], "structure": {"about": "In Å, with z along the outward normal. The atoms with lines are numbered, and the rest of the species and the slab's nearest atoms follow.", "cell_ang": [[10.179, 0.0, 0.0], [0.0, 11.095, 0.0], [0.0, 0.0, 18.0]], "atoms": ["O1 0.00 0.00 0.00", "N2 -1.23 -0.44 -0.65", "Ni3 -1.26 -2.23 -1.30", "Si4 -2.08 0.99 -1.28", "Si5 1.25 -0.71 -0.90", "Si -0.28 -3.57 -2.82", "Ni 1.32 -2.91 -1.36", "Ni -3.82 2.42 -1.39", "Si -2.10 -4.33 -1.29", "Ni -1.28 3.10 -1.45", "Si -2.82 -1.80 -2.92", "Ni -1.13 -0.28 -3.01", "Ni 1.45 0.37 -2.98", "Ni -3.67 0.36 -2.92", "Si 3.05 0.87 -1.18", "Si 2.29 -1.78 -3.00", "Si -0.24 1.83 -2.92", "Ni -3.86 -2.97 -1.34", "Ni -6.39 -2.26 -1.32", "Ni 1.31 2.41 -1.39", "Si -4.64 -0.83 -1.27", "Ni -1.24 -2.40 -4.58", "Si -2.10 0.99 -4.59", "Si -2.86 3.80 -2.87", "Ni 3.97 -0.28 -3.00"]}, "run_times": ["the ground state of a slab in VASP, in PBEsol and then RPBE and then r²SCAN (82 atoms): 1,464 s on 16 vCPUs (AMD EPYC).", "a core hole of a slab in VASP, in PBEsol and then RPBE and then r²SCAN, 5 runs (82 atoms): 1,078 to 1,931 s each on 16 vCPUs (AMD EPYC)."]}